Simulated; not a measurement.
{"formula": "K2Li2ThTe4", "space_group": "C2/m", "property": "orbital make-up of the electronic states", "method": {"name": "r²SCAN+rVV10, with Löwdin's projections of the states", "program": "our DFT code", "known_error": "In our tests on 61 crystals, our DFT code and VASP agreed within 0.05 eV on a centre and 1 point on a share nine times in ten, but another choice of orbitals often changes a share by 10 to 60% of itself, and typically moves a centre by 0.1 eV, or by 0.3 for an early metal's d and 0.7 for a metal's p."}, "notes": ["Our DFT code projects the states on free atoms' orbitals, made orthogonal by Löwdin's method, and our own script averages over energy, so counts and shares are approximate.", "A shell's centre is the mean energy of the middle 80% of its filled states, over all its element's atoms, and its marks are the means around their 10% and 90% points. Its count includes its share of the bonds, so a formally empty shell has one too.", "Energies are from the valence-band top, and states are counted down to −12 eV, or −17 for K 3p, Th 6d, Te 5s and Te 5p. A shell may have gaps between its marks, so its centre is a mean and needn't be a level. Weight in a distant band can pull a mark far out, and the centre too.", "The shares of the highest filled and the lowest empty state are means over any states that are degenerate with them. Those within 0.3 eV can differ, since a flatter band nearby can outweigh that state.", "In reality the 5f states of Th are much changed by spin–orbit coupling and by correlation, which are left out, so their figures are only a rough guide.", "The rest of the states lies in shells that aren't named, such as most elements' outer s, or in no orbital, as between the atoms. Most metals' empty p shells aren't projected on, so their neighbours' counts and shares take in part of that weight.", "The d shell of Th is wide enough to take in part of the neighbours' states, so its weight in the filled states can be too high.", "The f shell of Th is empty in the free atom, so its count is mixed in from other states, and its weight in the filled states depends much on the projection.", "r²SCAN puts the empty f levels of Th too low, so their share of the lowest empty states can be too high.", "These states are calculated without spin–orbit coupling, which would split Te 5p, Th 5f and Th 6d.", "The remaining notes are on the crystal's structure and ground state.", "The gap in r²SCAN+rVV10 is typically 20 to 30% too narrow, by our tests.", "With spin–orbit coupling a gap in r²SCAN+rVV10 is usually too narrow, so it needn't be nearer the real one than the gap without."], "structure": {"cell": {"a": 16.547, "b": 4.558, "c": 8.337, "beta": 110.82}, "sites": [["K", "4i", 0.1375, 0, 0.563], ["Li", "4i", 0.3164, 0, 0.009], ["Th", "2a", 0, 0, 0], ["Te", "4i", 0.2008, 0, 0.1885], ["Te", "4i", 0.484, 0, 0.2471]], "relaxed_in": "r²SCAN+rVV10", "starting_structure": "a calculated one from the Alexandria database"}, "values": {"filled_shells": {"K 3p": {"electrons_per_atom": 6.0, "centre_eV": -13.63, "lower_mark_eV": -13.7, "upper_mark_eV": -13.6}, "Th 6d": {"electrons_per_atom": 2.4, "centre_eV": null, "lower_mark_eV": null, "upper_mark_eV": -0.9}, "Th 5f": {"electrons_per_atom": 0.6, "centre_eV": -0.75, "lower_mark_eV": -2.9, "upper_mark_eV": -0.2}, "Te 5s": {"electrons_per_atom": 1.7, "centre_eV": -9.71, "lower_mark_eV": -10.1, "upper_mark_eV": -9.1}, "Te 5p": {"electrons_per_atom": 4.9, "centre_eV": -1.28, "lower_mark_eV": -2.4, "upper_mark_eV": -0.3}}, "shares_within_0.3_eV_of_the_valence_band_top_percent": {"Te 5p": 89, "Th 5f": 7, "Th 6d": 2, "the rest": 2}, "shares_within_0.3_eV_of_the_conduction_band_bottom_percent": {"Th 6d": 72, "Te 5p": 9, "Th 5f": 7, "Te 5s": 1, "the rest": 10}, "shares_of_the_highest_filled_state_percent": {"Te 5p": 92, "Th 5f": 7, "the rest": 1}, "shares_of_the_lowest_empty_state_percent": {"Th 6d": 81, "Te 5p": 8, "Te 5s": 1, "the rest": 11}}, "ground_state": {"method": "r²SCAN+rVV10", "program": "our DFT code", "energy_above_hull_meV_per_atom": 3, "magnetic_order": "none"}, "notes_on_the_results": {"notes": ["Part of Th 6d lies far down, among the s bands, which pull its lower mark down to −8.7 eV, and can pull its centre too, which comes out at −2.44 eV, so neither is given as a value.", "The highest energy at which K 3p holds most of the states is −13.54 eV, and the next band begins 3.10 eV above that."]}, "run_times": {"this_property": ["Our DFT code, r²SCAN+rVV10 single point with density of states (9 atoms, 144 k-points, 1,183-point k-mesh for the density of states): 67 s on 16 vCPUs (Intel Xeon)."]}}